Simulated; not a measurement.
{"formula": "LuNiGa2", "space_group": "Cmcm", "property": "orbital make-up of the electronic states", "method": {"name": "r²SCAN, with Löwdin's projections of the states", "program": "our DFT code", "known_error": "In our tests on 61 crystals, our DFT code and VASP agreed within 0.05 eV on a centre and 1 point on a share nine times in ten, but another choice of orbitals often changes a share by 10 to 60% of itself, and typically moves a centre by 0.1 eV, or by 0.3 for an early metal's d and 0.7 for a metal's p."}, "notes": ["Our DFT code projects the states on free atoms' orbitals, made orthogonal by Löwdin's method, and our own script averages over energy, so counts and shares are approximate.", "A shell's centre is the mean energy of the middle 80% of its filled states, over all its element's atoms, and its marks are the means around their 10% and 90% points. Its count includes its share of the bonds, so a formally empty shell has one too.", "Energies are from the Fermi level, and states are counted down to −12 eV, or −17 for Lu 5d, Ga 4s and Ga 4p. A shell may have gaps between its marks, so its centre is a mean and needn't be a level. Weight in a distant band can pull a mark far out, and the centre too.", "Densities of states are of both spins, and are converged to about 5%, except beside narrow peaks and in dips. Those at the Fermi level are averaged over about 0.1 eV, so beside a steep edge they take in its tail.", "The rest of the states lies in shells that aren't named, such as most elements' outer s, or in no orbital, as between the atoms. Most metals' empty p shells aren't projected on, so their neighbours' counts and shares take in part of that weight.", "The d shell of Lu is wide enough to take in part of the neighbours' states, so its weight in the filled states and at the Fermi level can be too high.", "r²SCAN puts Lu's filled 4f levels too high, so their centre is too shallow.", "These states are calculated without spin–orbit coupling, which would split Lu 4f."], "caution": "The crystal's structure or ground state is in some doubt; see the notes after the results.", "structure": {"cell": {"a": 4.061, "b": 9.787, "c": 6.532}, "sites": [["Lu", "4c", 0, 0.0736, 0.25], ["Ni", "4c", 0, 0.7909, 0.25], ["Ga", "8f", 0, 0.3586, 0.0531]], "relaxed_in": "r²SCAN", "starting_structure": "a calculated one from the Materials Project"}, "values": {"filled_shells": {"Lu 5d": {"electrons_per_atom": 2.3, "centre_eV": -2.81, "lower_mark_eV": -7.4, "upper_mark_eV": -0.4}, "Lu 4f": {"electrons_per_atom": 14.0, "centre_eV": -4.77, "lower_mark_eV": -4.8, "upper_mark_eV": -4.7}, "Ni 3d": {"electrons_per_atom": 8.8, "centre_eV": -2.03, "lower_mark_eV": -3.2, "upper_mark_eV": -1.1}, "Ga 4s": {"electrons_per_atom": 1.0, "centre_eV": -6.82, "lower_mark_eV": -9.5, "upper_mark_eV": -2.6}, "Ga 4p": {"electrons_per_atom": 2.3, "centre_eV": -3.18, "lower_mark_eV": -7.5, "upper_mark_eV": -0.6}}, "states_at_the_fermi_level_per_eV_per_atom": 0.33, "mean_states_per_eV_per_atom_in_ranges_from_the_fermi_level": {"−1.5 to 0 eV": 0.67, "−0.3 to 0 eV": 0.44, "0 to 0.3 eV": 0.26, "0 to 1.5 eV": 0.33}, "shares_at_the_fermi_level_percent": {"Lu 5d": 37, "Ga 4p": 31, "Ni 3d": 22, "Ga 4s": 3, "the rest": 6}, "states_at_the_fermi_level_per_eV_per_atom_of_its_element": {"Lu 5d": 0.49, "Lu 4f": 0.002, "Ni 3d": 0.29, "Ga 4s": 0.02, "Ga 4p": 0.21}}, "ground_state": {"method": "r²SCAN", "program": "our DFT code", "energy_above_hull_meV_per_atom": 0, "magnetic_order": "none"}, "notes_on_the_results": {"notes": ["Within 1.5 eV of the Fermi level the density of states, per eV and atom and averaged over about 0.1 eV, is highest (1.07) at the lower end of that range. Within 1.5 eV of the Fermi level it is lowest (0.21) at +0.50 eV.", "The remaining notes are on the crystal's structure and ground state.", "Learned potentials relaxed some other structures of this formula and put them higher, and DFT didn't calculate them, so one may still be lower."]}, "run_times": {"this_property": ["Our DFT code, r²SCAN single point with density of states (8 atoms, 600 k-points, 3,240-point k-mesh for the density of states): 35 s on 16 vCPUs (AMD EPYC)."]}}